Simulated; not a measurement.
{"formula": "Sr3GaSn3", "space_group": "C2/m", "property": "plasma frequency and Fermi velocity", "method": {"name": "r²SCAN", "program": "The DFT code and BoltzTraP2 26.3.1", "known_error": "In our tests on 28 metals, its plasma frequencies missed the measured ones by 13% in the median and were mostly too high, most of all in the magnets Fe and FeSn, at 1.7 and 2.6 times the measured."}, "notes": ["BoltzTraP2 interpolated the bands from 2881 irreducible k-points. The sums over the Fermi surface are at 300 K, without spin–orbit coupling. The plasma frequency is Drude's, unscreened. All electrons are taken to have one mean free path λ, which isn't calculated. Correlations that make electrons heavier are left out."], "caution": "Some of these results are doubtful; see the notes after them.", "values": {"plasma_frequency_eV": 1.31, "rms_fermi_velocity_1e5_m_per_s": 2.78, "resistivity_times_mean_free_path_1e-16_ohm_m2": 85.6, "lowest_plasma_frequency_eV": 1.08, "highest_plasma_frequency_eV": 1.59, "resistivity_times_mean_free_path_along_best_axis_1e-16_ohm_m2": 61.0, "resistivity_times_mean_free_path_along_worst_axis_1e-16_ohm_m2": 118}, "structure": {"cell": {"a": 12.114, "b": 4.939, "c": 15.646, "beta": 108.89}, "sites": [["Sr", "4i", 0.0194, 0, 0.3842], ["Sr", "4i", 0.1038, 0, 0.9222], ["Sr", "4i", 0.2295, 0, 0.2305], ["Ga", "4i", 0.2826, 0, 0.6085], ["Sn", "4i", 0.3417, 0, 0.4498], ["Sn", "4i", 0.3906, 0, 0.9231], ["Sn", "4i", 0.4816, 0, 0.7676]], "relaxed_in": "r²SCAN", "starting_structure": "a calculated one from the Alexandria database"}, "ground_state": {"method": "r²SCAN", "program": "dft", "energy_above_hull_meV_per_atom": 49, "magnetic_order": "none"}, "notes_on_the_results": {"notes": ["The plasma frequency is 1.59 eV along b, 1.22 at 9° from the normal to the bc plane and 1.08 at 9° from c, with a root mean square of 1.31. On their own k-mesh, these sums have 0.27 states per eV and atom at the Fermi level.", "The resistivity times λ is 61.0 × 10⁻¹⁶ Ω m² along b, 98.1 at 12° from the normal to the bc plane and 118 at 12° from c, with a harmonic mean of 85.6.", "In this method it has few carriers, whose number rests on a slight overlap of the bands, so these figures are only rough."]}, "run_times": {"this_property": ["r²SCAN single point with band energies, 10 runs (14 atoms, 120 k-points): from 15 s (bands at 58 k-points) to 99 s (bands at 1,440 k-points) on 16 vCPUs (AMD EPYC), summing to 10 min.", "BoltzTraP2, band interpolation and Boltzmann transport, 5 runs (14 atoms): from 3 s (6 bands, 58 irreducible k-points) to 41 s (7 bands, 2,881 irreducible k-points) on 4 vCPUs (AMD EPYC), summing to 55 s.", "Together these used 2.8 vCPU-hours."]}}